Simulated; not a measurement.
{"formula": "Sr2SiS8O28", "space_group": "P2_1/c", "property": "band gap under pressure", "method": {"name": "r²SCAN, from cells of slightly less and more volume with the shape and atoms relaxed, at 0 K", "program": "dft", "known_error": "In our tests of r²SCAN on nine mostly stiff crystals without moments, the gap's dE/d ln V was on average 1.0 eV from the measured one and its dE/dP 7 meV per GPa, though a soft crystal's error per GPa can be many times that."}, "notes": ["The remaining notes are on the crystal's structure and ground state.", "The gap in r²SCAN is typically 20 to 30% too narrow, by our tests."], "structure": {"cell": {"a": 7.032, "b": 13.016, "c": 13.342, "beta": 114.25}, "sites": [["Sr", "4e", 0.3558, 0.1355, 0.6592], ["Si", "2a", 0, 0, 0], ["S", "4e", 0.1266, 0.716, 0.5874], ["S", "4e", 0.1838, 0.5294, 0.8935], ["S", "4e", 0.2612, 0.0829, 0.2257], ["S", "4e", 0.2735, 0.1469, 0.9403], ["O", "4e", 0.0374, 0.0461, 0.6586], ["O", "4e", 0.041, 0.7008, 0.013], ["O", "4e", 0.0409, 0.1866, 0.8607], ["O", "4e", 0.0808, 0.0221, 0.1424], ["O", "4e", 0.1348, 0.6192, 0.527], ["O", "4e", 0.2103, 0.0813, 0.3291], ["O", "4e", 0.2296, 0.058, 0.0008], ["O", "4e", 0.2452, 0.1892, 0.196], ["O", "4e", 0.2647, 0.0073, 0.5046], ["O", "4e", 0.308, 0.6049, 0.869], ["O", "4e", 0.3158, 0.7309, 0.682], ["O", "4e", 0.3577, 0.1133, 0.8657], ["O", "4e", 0.3791, 0.2271, 0.0156], ["O", "4e", 0.4553, 0.0323, 0.2482]], "relaxed_in": "r²SCAN", "starting_structure": "a calculated one from the Materials Project"}, "values": {"gap_slope_with_pressure_meV_per_GPa": 68.6, "gap_slope_with_log_volume_eV": -1.6, "least_direct_gap_slope_with_log_volume_eV": -1.6, "hydrostatic_bulk_modulus_GPa": 23.3}, "ground_state": {"method": "r²SCAN", "program": "dft", "energy_above_hull_meV_per_atom": 0, "band_gap_eV": 5.96, "magnetic_order": "none"}, "notes_on_the_results": {"notes": ["With 2% less and more volume (steps of 0.02 in ln V), and the shape and atoms relaxed, the pressure changes by +0.49 and −0.44 GPa, which is a bulk modulus of 23.3 GPa. Each 1% of volume changes a by 0.38%, b by 0.28% and c by 0.26%, and the angles too.", "The r²SCAN gap changes by +31 meV when squeezed and by −33 meV when stretched, so dE/d ln V is −1.60 eV and dE/dP is 68.6 meV per GPa.", "The gap stays direct, so the least direct gap has nearly the same slope."]}, "run_times": {"this_property": ["r²SCAN relaxation in a fixed cell, 7 runs (78 atoms, 45 k-points): from 70 s (5 steps) to 2.8 min (9 steps) on 16 vCPUs, summing to 14 min.", "r²SCAN single point with band energies, 3 runs (78 atoms, 12 k-points, bands at 27 k-points): 33 to 45 s each on 16 vCPUs (AMD EPYC), summing to 2.0 min.", "Together these used 4.4 vCPU-hours."]}}